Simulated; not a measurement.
{"formula": "Cu2ZnSnS4", "space_group": "I-4", "property": "relaxed structure and ground state", "method": {"name": "rev-vdW-DF2", "program": "VASP 6.6.1", "in_general": "The crystal is relaxed with density functional theory in VASP, a plane-wave PAW code, using rev-vdW-DF2, a nonlocal van der Waals functional, with spin. DFT starts from a learned potential's guess (PET-MAD or PET-OMat) where that lies near the starting structure, and from the starting structure too where the guess goes far. A few collinear magnetic orders are tried wherever a moment survives, and the relaxation keeps the starting symmetry unless such an order lowers it. All this is at 0 K, for perfectly ordered crystals, without zero-point energy, spin–orbit coupling or a Hubbard U. VASP gives the energies, forces and stresses, and our own optimiser moves the atoms and the cell, with the stress corrected for the finite cutoff."}, "structure": {"cell": {"a": 5.438, "c": 10.871}, "sites": [["Cu", "2a", 0, 0, 0], ["Cu", "2c", 0, 0.5, 0.25], ["Zn", "2b", 0, 0, 0.5], ["Sn", "2d", 0, 0.5, 0.75], ["S", "8g", 0.241, 0.2663, 0.3797]], "relaxed_in": "rev-vdW-DF2", "starting_structure": "a measured one from the Crystallography Open Database", "before_relaxation": {"space_group": "I-4", "cell": {"a": 5.434, "c": 10.85}, "sites": [["Cu", "2a", 0, 0, 0], ["Cu", "2c", 0, 0.5, 0.25], ["Zn", "2b", 0, 0, 0.5], ["Sn", "2d", 0, 0.5, 0.75], ["S", "8g", 0.2434, 0.2562, 0.3782]]}}, "values": {"volume_Å3_per_atom": 20.09, "density_g_per_cm3": 4.54, "formation_energy_eV_per_atom": -0.503, "band_gap_eV": 0.06, "least_direct_gap_eV": 0.06, "magnetic_order": "none"}, "measured": ["Measured at 293 K: a = 5.434 Å and c = 10.850 Å (Choubrac et al., Inorganic Chemistry, 2012; COD 4328658). The relaxed volume is 0.3% larger. In the measured cell, the relaxed fractional coordinates put every atom within 0.06 Å of its measured place."], "notes_on_the_results": {"notes": ["Relaxed Cu₂ZnSnS₄: space group I-4, 8 atoms in the primitive cell, 20.09 Å³ per atom, 4.54 g/cm³", "Neighbours: Cu1 has 4 S at 2.30 Å [CuS₄ tetrahedron]. Cu2 has 4 S at 2.31 Å [CuS₄ tetrahedron, angles 105 to 112°]. Zn has 4 S at 2.35 Å [ZnS₄ tetrahedron]. Sn has 4 S at 2.46 Å [SnS₄ tetrahedron]. S has 2 Cu at 2.30 and 2.31 Å, 1 Zn at 2.35 Å and 1 Sn at 2.46 Å. The shortest Cu–Cu distance is 3.84 Å, Cu–Zn 3.84 Å, Cu–Sn 3.84 Å and Zn–Sn 3.84 Å.", "Formation energy: −0.503 eV per atom, from fcc Cu (space group Fm-3m), hcp Zn (space group P6_3/mmc), grey Sn (space group Fd-3m) and orthorhombic S₈ (space group Fddd).", "Magnetism: no moments. No lower state came from starting with parallel spins.", "Band gap (rev-vdW-DF2): 0.06 eV, direct, at Γ."]}, "run_times": {"this_calculation": ["VASP, rev-vdW-DF2 single point, 4 runs (8 atoms): from 37 s (128 k-points, light settings) to 1.7 min (300 k-points) on 16 vCPUs, summing to 4.3 min.", "The learned potential PET-OMat, finite-difference Hessian to precondition DFT's relaxation (8 atoms): 12 s on 4 vCPUs (Intel Xeon).", "VASP, rev-vdW-DF2 relaxation (8 atoms, 128 k-points, 3 steps): 2.2 min on 16 vCPUs (AMD EPYC).", "VASP, rev-vdW-DF2 single point with band energies (8 atoms, 245 k-points, bands at 132 k-points): 1.8 min on 16 vCPUs (Intel Xeon).", "Together these used 2.2 vCPU-hours."]}}